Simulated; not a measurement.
{"formula": "Hf3Zr3FeTe2", "space_group": "P-62m", "property": "electric field gradients and quadrupole couplings", "method": {"name": "r²SCAN", "program": "dft", "known_error": "In our tests on 74 crystals, none a known magnet or with a U, 83 quadrupole couplings lay typically 10% from the measured ones, but small ones can be far off, and in four salts with nearly degenerate d orbitals Fe's Mössbauer splittings were mostly 1.6 to 3 times too large."}, "notes": ["The gradients are for atoms at rest. Vzz is the tensor's principal value of largest size. A coupling is the size of eQVzz/h, for the isotope's tabulated quadrupole moment Q (Stone, IAEA, INDC(NDS)-0833, 2021).", "Spin–orbit coupling is left out, which can move the gradients at and beside Hf and Te. In our tests it moved some heavy elements' by next to nothing, and Bi's in Bi₂Se₃ by over half.", "The remaining notes are on the crystal's structure and ground state.", "r²SCAN can give a metal moments that are too large, or that the real one lacks, and can choose the wrong order."], "caution": "Some of these results are doubtful; see the notes after them.", "values": {"sites": {"Hf": {"Vzz_1e21_V_per_m2": -14.0, "asymmetry": 0.47, "Vzz_axis": "along c", "isotope": "177Hf", "quadrupole_coupling_size_MHz": 1138, "highest_NQR_line_MHz": 238}, "Zr": {"Vzz_1e21_V_per_m2": -8.51, "asymmetry": 0.73, "isotope": "91Zr", "quadrupole_coupling_size_MHz": 36.2, "highest_NQR_line_MHz": 10.0}, "Fe": {"Vzz_1e21_V_per_m2": -3.06, "asymmetry": 0.39}, "Te": {"Vzz_1e21_V_per_m2": -8.91, "asymmetry": 0.08}}}, "structure": {"cell": {"a": 7.713, "c": 3.654}, "sites": [["Hf", "3f", 0.2366, 0, 0], ["Zr", "3g", 0.5938, 0, 0.5], ["Fe", "1b", 0, 0, 0.5], ["Te", "2c", "1/3", "2/3", 0]], "relaxed_in": "r²SCAN", "starting_structure": "a calculated one from the Open Quantum Materials Database"}, "ground_state": {"method": "r²SCAN", "program": "dft", "energy_above_hull_meV_per_atom": 5, "magnetic_order": "ferromagnetic", "kind_of_order_is_decided_in_this_method": false}, "notes_on_the_results": {"notes": ["At Zr, Fe and Te, a coarser mesh of k-points may change the gradient by up to a quarter, or by 0.04 × 10²¹ V/m² where it is small.", "The gradients are those of the magnetic state, whose order, uneven filling of the orbitals or slight distortion can give a site a gradient or an asymmetry that the structure's symmetry forbids. Where it makes a site's atoms differ, the largest is given. Vzz runs from −14.0 to −11.4 at Hf and from −8.51 to −8.11 at Zr. An NQR line leaves out the hyperfine field of that order, which would split it.", "The remaining notes are on the crystal's structure and ground state.", "The magnetic order is undecided, since an order that lay near or below parallel spins in rougher runs has no final run on this structure.", "A distortion to a lower symmetry shifts atoms by up to 0.06 Å, which is averaged out in the structure that is given."]}, "run_times": {"this_property": ["r²SCAN single point with electric field gradients, 2 runs (36 atoms, spin-polarised): 11 min (72 k-points) and 22 min (168 k-points) on 16 vCPUs (AMD EPYC)."]}}